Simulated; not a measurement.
{"formula": "La2CoO5", "space_group": "P1", "property": "magnetic ground state among collinear orders", "method": {"name": "r²SCAN+U (U = 2.3 eV on Co)", "program": "dft", "known_error": "On oxides and halides with a U in our tests, it told rightly whether a magnet has a net moment or is an antiferromagnet in 158 of 184, missed measured ordered moments by 0.3 μB on average, and gave an order to 10 of 11 that really have none. Its competing phases and elements may have used one too. Put on one zero, their energies agreed within 0.13 meV per atom in nine of ten, but about one magnetic run in fifty ended in another state."}, "notes": ["The moments are spins alone, and a site's is that within a sphere whose radius is about 0.4 of its atom's shortest bond.", "A label such as Co1 counts that element's sites, in the structure's order.", "In our tests on oxides, the gap in r²SCAN with a U missed measured ones by 0.5 eV on average, and was about as often too wide as too narrow."], "caution": "Some of these results are doubtful; see the notes after them.", "structure": {"cell": {"a": 4.068, "b": 10.886, "c": 11.041, "alpha": 90.03, "beta": 90.58, "gamma": 90.44}, "sites": [["La", "1a", 0, 0, 0], ["La", "1a", -0.0032, 0.5627, 0.2787], ["La", "1a", 0.0072, 0.063, 0.6483], ["La", "1a", 0.4865, 0.29, 0.1481], ["La", "1a", 0.5008, 0.8532, 0.4268], ["La", "1a", 0.5015, 0.79, 0.7785], ["La", "1a", 0.5062, 0.3529, 0.5001], ["La", "1a", 0.9888, 0.5, 0.9266], ["Co", "1a", 0.4422, 0.7173, 0.0768], ["Co", "1a", 0.5538, 0.2176, 0.8501], ["Co", "1a", 0.9446, 0.6356, 0.5766], ["Co", "1a", 0.9481, 0.1359, 0.3498], ["O", "1a", 0.0055, 0.902, 0.8087], ["O", "1a", 0.0066, 0.9811, 0.4148], ["O", "1a", 0.0057, 0.2209, 0.4881], ["O", "1a", 0.0102, 0.4814, 0.5123], ["O", "1a", 0.0184, 0.6646, 0.0823], ["O", "1a", 0.4805, 0.3713, 0.9139], ["O", "1a", 0.4898, 0.7225, 0.2344], ["O", "1a", 0.4913, 0.6322, 0.9385], ["O", "1a", 0.4941, 0.4504, 0.3086], ["O", "1a", 0.499, 0.1324, 0.9881], ["O", "1a", 0.5029, 0.9509, 0.6183], ["O", "1a", 0.5069, 0.2235, 0.6925], ["O", "1a", 0.5076, 0.8718, 0.0124], ["O", "1a", 0.523, 0.6886, 0.582], ["O", "1a", 0.5241, 0.1878, 0.3443], ["O", "1a", 0.9731, 0.1639, 0.8445], ["O", "1a", 0.9897, 0.6299, 0.7342], ["O", "1a", 0.9866, 0.4022, 0.1179], ["O", "1a", 0.9898, 0.1304, 0.1924], ["O", "1a", 0.9977, 0.7207, 0.4385]], "relaxed_in": "r²SCAN+U (U = 2.3 eV on Co)", "starting_structure": "a calculated one from the Alexandria database"}, "values": {"magnetic_order": "antiferromagnetic", "kind_of_order_is_decided_in_this_method": false, "net_moment_μB_per_formula_unit": 0.0, "site_moments_μB": {"Co1": [2.26, -2.26], "Co2": [2.25, -2.25], "Co3": [2.26, -2.26], "Co4": [2.26, -2.26], "O2": [0.18, -0.18], "O3": [0.08, -0.08], "O4": [0.17, -0.17], "O6": [0.17, -0.17], "O7": [0.18, -0.18], "O8": [0.08, -0.08], "O10": [0.08, -0.08], "O12": [0.17, -0.17], "O13": [0.18, -0.18], "O17": [0.17, -0.17], "O19": [0.18, -0.18], "O20": [0.08, -0.08]}, "list_of_orders": [{"order": "spins opposed in none of the Co1–Co1 pairs at 4.06 Å, all of the Co2–Co3 pairs at 5.73 Å, all of the Co2–Co4 pairs at 5.81 Å and all at 5.84 Å", "energy_meV_per_magnetic_atom": -2.0}, {"order": "spins opposed in none of the Co1–Co1 pairs at 4.06 Å, all of the Co2–Co3 pairs at 5.73 Å, none of the Co2–Co4 pairs at 5.81 Å and none at 5.84 Å", "energy_meV_per_magnetic_atom": -2.0}, {"order": "spins opposed in none of the Co1–Co1 pairs at 4.06 Å, all of the Co2–Co3 pairs at 5.73 Å, all of the Co2–Co4 pairs at 5.81 Å and none at 5.84 Å", "energy_meV_per_magnetic_atom": -1.6}, {"order": "parallel spins", "energy_meV_per_magnetic_atom": 0}, {"order": "the ground state's order (spins opposed in all of the Co1–Co1 pairs at 4.06 Å, all of the Co2–Co3 pairs at 5.73 Å, all of the Co2–Co4 pairs at 5.81 Å and all at 5.84 Å)", "energy_meV_per_magnetic_atom": 1.6}]}, "ground_state": {"method": "r²SCAN+U", "program": "dft", "energy_above_hull_meV_per_atom": 92}, "notes_on_the_results": {"notes": ["By their coarse meshes of k-points, the list's energies can be several meV off.", "Started from a learned potential's guess instead, DFT relaxes the crystal into another form, with space group P1 and 15.28 Å³ per atom, which is 4 meV per atom lower. That form is antiferromagnetic, with moments of up to 2.97 μB within atomic spheres.", "The magnetic order is undecided, since the lowest states are too close to rank with confidence. One of them has a net moment of 1.5 μB per formula unit, and the values are for another. Spins are opposed in all of the Co1–Co1 pairs at 4.07 Å and in all of the Co2–Co2 pairs at 4.07 Å. The spins form (1 0 −2) layers 1.5 to 1.8 Å apart, two up and two down.", "This is the lowest state found from 39 collinear starts. The list's distances and energies, per Co, are from rougher runs with fewer k-points, on the structure relaxed from parallel spins. With the two compared states relaxed and with the full k-points, this state lies 2.9 meV per Co below parallel spins. The order that is lowest in the list ends 0.9 meV per Co above this one. The list leaves out further states, from −1.5 up.", "The electrons with a U may settle in several states, and this is the lowest that a search found in this cell. A run that starts from free atoms' orbitals, with high parallel spins, ends instead in another insulating state with moments of 3.0 μB. Before DFT's relaxation, which may have begun from a structure that a learned potential had relaxed, that lies 33 meV per atom above the lowest state that a search of the orbitals finds."]}}